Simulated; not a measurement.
{"formula": "Ca2PbCl6", "space_group": "P-31m", "property": "band gap", "method": {"name": "HSE06, without phonons or spin–orbit coupling, but for the values that name the coupling", "program": "dft", "known_error": "In our tests on ten halides of Tl or Pb, HSE06 without spin–orbit coupling missed the measured gap by 0.3 eV on average, either way."}, "notes": ["The change that spin–orbit coupling makes to the gap is from HSE06 made self-consistent with it.", "In our tests on five halides of Tl or Pb, HSE06's gap with the coupling was 0.4 to 1.0 eV narrower than the measured one."], "structure": {"cell": {"a": 6.997, "c": 6.094}, "sites": [["Ca", "2c", "1/3", "2/3", 0], ["Pb", "1b", 0, 0, 0.5], ["Cl", "6k", 0.3494, 0, 0.2447]], "relaxed_in": "r²SCAN+rVV10", "starting_structure": "a calculated one from the Alexandria database"}, "values": {"band_gap_eV": 5.25, "gap_type": "direct", "valence_top_at": "A", "conduction_bottom_at": "A", "least_direct_gap_eV": 5.25, "band_gap_with_spin_orbit_eV": 4.27, "gap_type_with_spin_orbit": "indirect", "least_direct_gap_with_spin_orbit_eV": 4.34}, "ground_state": {"method": "r²SCAN+rVV10", "program": "dft", "energy_above_hull_meV_per_atom": 36, "band_gap_eV": 4.65, "band_gap_with_spin_orbit_eV": 3.67, "magnetic_order": "none"}, "run_times": {"this_property": ["HSE06 single point with band energies, 2 runs (9 atoms, 3×3×3 k-mesh): 8 s (bands at 2 k-points) and 22 s (bands at 6 k-points) on 16 vCPUs.", "HSE06+SOC single point with band energies (9 atoms, 3×3×3 k-mesh, bands at 2 k-points): 56 s on 16 vCPUs (AMD EPYC).", "Together these used 23 vCPU-minutes."]}}